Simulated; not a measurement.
{"formula": "La2YPt2AgIn3", "space_group": "Amm2", "property": "plasma frequency and Fermi velocity", "method": {"name": "r²SCAN", "program": "The DFT code and BoltzTraP2 26.3.1", "known_error": "In our tests on 28 metals, its plasma frequencies missed the measured ones by 13% in the median and were mostly too high, most of all in the magnets Fe and FeSn, at 1.7 and 2.6 times the measured."}, "notes": ["BoltzTraP2 interpolated the bands from 443 irreducible k-points. The sums over the Fermi surface are at 300 K, without spin–orbit coupling. The plasma frequency is Drude's, unscreened. All electrons are taken to have one mean free path λ, which isn't calculated. Correlations that make electrons heavier are left out."], "structure": {"cell": {"a": 4.035, "b": 13.571, "c": 7.807}, "sites": [["La", "4d", 0, 0.209, 0], ["Y", "2a", 0, 0, 0.3734], ["Pt", "4e", 0.5, 0.163, 0.2911], ["Ag", "2a", 0, 0, 0.7869], ["In", "2b", 0.5, 0, 0.0515], ["In", "4e", 0.5, 0.1253, 0.6578]], "relaxed_in": "r²SCAN", "starting_structure": "a calculated one from the Open Quantum Materials Database"}, "values": {"plasma_frequency_eV": 3.42, "rms_fermi_velocity_1e5_m_per_s": 4.75, "resistivity_times_mean_free_path_1e-16_ohm_m2": 22.1, "lowest_plasma_frequency_eV": 2.33, "highest_plasma_frequency_eV": 4.9, "resistivity_times_mean_free_path_along_best_axis_1e-16_ohm_m2": 11.2, "resistivity_times_mean_free_path_along_worst_axis_1e-16_ohm_m2": 44.4}, "ground_state": {"method": "r²SCAN", "program": "dft", "energy_above_hull_meV_per_atom": 16, "magnetic_order": "none"}, "notes_on_the_results": {"notes": ["The plasma frequency is 4.90 eV along a, 2.38 along b and 2.33 along c, with a root mean square of 3.42. On their own k-mesh, these sums have 0.47 states per eV and atom at the Fermi level.", "The resistivity times λ is 11.2 × 10⁻¹⁶ Ω m² along a, 42.4 along b and 44.4 along c, with a harmonic mean of 22.1."]}, "run_times": {"this_property": ["r²SCAN single point with band energies (9 atoms, 210 k-points, bands at 70 k-points): 39 s on 4 vCPUs (AMD EPYC).", "r²SCAN single point with band energies, 4 runs (9 atoms, 210 k-points): from 19 s (bands at 175 k-points) to 33 s (bands at 320 k-points) on 16 vCPUs (AMD EPYC), summing to 1.8 min.", "BoltzTraP2, band interpolation and Boltzmann transport, 3 runs (9 atoms, 6 bands): from 5 s (70 irreducible k-points) to 7 s (443 irreducible k-points) on 4 vCPUs (AMD EPYC), summing to 19 s.", "Together these used 33 vCPU-minutes."]}}